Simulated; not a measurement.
{"formula": "Ag4ClF3", "space_group": "Pmmn", "property": "electric field gradients and quadrupole couplings", "method": {"name": "r²SCAN", "program": "dft", "known_error": "In our tests on 74 crystals, 83 quadrupole couplings of various elements lay typically 10% from the measured ones, and within 25% four times in five, though small ones can be far off."}, "notes": ["The gradients are for atoms at rest. Vzz is the tensor's principal value of largest size. A coupling is the size of eQVzz/h, for the isotope's tabulated quadrupole moment Q (Stone, IAEA, INDC(NDS)-0833, 2021). A site's number counts its element's sites in the structure's order.", "The remaining notes are on the crystal's structure and ground state.", "r²SCAN puts Cu's and Ag's filled d levels too high, so such a compound's gap is typically 1 to 2 eV too narrow, and can close."], "structure": {"origin_choice": 2, "cell": {"a": 5.092, "b": 9.93, "c": 5.118}, "sites": [["Ag", "2a", 0.25, 0.25, 0.1848], ["Ag", "2b", 0.25, 0.75, 0.2943], ["Ag", "4e", 0.25, 0.5178, 0.7367], ["Cl", "2a", 0.25, 0.25, 0.6859], ["F", "2b", 0.25, 0.75, 0.806], ["F", "4e", 0.25, -0.0002, 0.236]], "relaxed_in": "r²SCAN", "starting_structure": "a calculated one from the Alexandria database"}, "values": {"sites": {"Ag1": {"Vzz_1e21_V_per_m2": 2.77, "asymmetry": 0.53}, "Ag2": {"Vzz_1e21_V_per_m2": 2.87, "asymmetry": 0.6}, "Ag3": {"Vzz_1e21_V_per_m2": -3.17, "asymmetry": 0.37}, "Cl": {"Vzz_1e21_V_per_m2": -2.47, "asymmetry": 0.2, "Vzz_axis": "along b (towards a neighbouring Ag)", "isotope": "35Cl", "quadrupole_coupling_size_MHz": 4.88, "highest_NQR_line_MHz": 2.46}, "F1": {"Vzz_1e21_V_per_m2": 3.03, "asymmetry": 0.02}, "F2": {"Vzz_1e21_V_per_m2": 1.4, "asymmetry": 0.69}}}, "ground_state": {"method": "r²SCAN", "program": "dft", "energy_above_hull_meV_per_atom": 17, "magnetic_order": "none"}, "notes_on_the_results": {"notes": ["By Löwdin's projections, Cl's p orbital along the axis of Vzz holds 1.86 electrons, and the two across it 1.83 each on average. These counts move charge from anions to cations, so they compare only between sites with like neighbours, and to about 0.03 electron. In our tests an imbalance of under 0.2 electron followed the gradient poorly."]}, "run_times": {"this_property": ["r²SCAN single point with electric field gradients (16 atoms, 144 k-points): 33 s on 4 vCPUs (Intel Xeon).", "r²SCAN single point (16 atoms, 144 k-points): 37 s on 4 vCPUs (Intel Xeon).", "Together these used 4.7 vCPU-minutes."]}}